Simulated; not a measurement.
{"material": "amorphous SiO₂/largely crystalline HfO₂ with an oxide layer of 75% Ac and 25% Sr", "family": "dipole layers between amorphous silica and largely crystalline hafnia", "design": {"dopant": "Ac", "codopant": "Sr", "share": 25}, "added_cations_1e14_per_cm2": {"Ac": 5.44, "Sr": 1.81}, "method": "Learned potentials made this structure. NEP89 quenched the two films, and PET-MAD relaxed them, and then, with every mass set to 25 u, melted the middle of the stack at 5000 K, held it at 3200 K for 4.5 ps, cooled it to 1400 K in 9 ps and then to 100 K, and relaxed it. r²SCAN at 500 eV (PAW, Γ point, dipole correction) then relaxed it for up to 12 steps, towards 0.12 eV/Å. Atoms tagged 0 stayed where the potentials put them, and those tagged 2 moved as one body. The undoped stacks' and crystalline oxides' values were calculated beforehand in the DFT code, with the same PAW files. A threshold shift is the vacuum step of a blank, which is the same stack with a layer of HfO₂, less this stack's.", "check_against_measurements": "This method missed its check: for six elements, differences between mean shifts were 0.32 V off, where 0.25 was allowed and predicting no change gives 0.44. That supports a large change's direction, and not its size. The other quantities are unchecked. No measured shift was compared for Ac. Measured with Sr alone, in other stacks: the most negative of five caps of unknown dose (Kirsch et al., Applied Physics Letters, 2008), whose shifts were 0.25 to 0.6 V in size (Sivasubramani et al., VLSI Symposium 2007).", "limits": "There is no silicon channel, gate metal or fixed charge, and the layer was put at the interface by hand. The potentials have no explicit long-range electrostatics. PET-MAD's energies favour large dipoles more than r²SCAN's do, so it probably exaggerates differences between layers. The slab's free faces can set its gap. The melt's height is fixed by an assumed volume for each oxide, which the added thickness mostly repeats.", "note": "This is one small glass. Its step scatters from glass to glass by 0.6 to 1.2 V, depending on the layer, so only the mean of many is a prediction. A state's shares are as the DFT code divides it among the atoms, and another division would give other shares.", "zero_of_the_shifts": "The blank only adds HfO₂ to HfO₂, which should shift nothing, yet its vacuum step lies 0.26 ± 0.05 V from that of the stack with no layer, for an unknown cause. So the zero of these shifts is unsure by about that much, and those from the blank were mostly more negative than the measured ones.", "threshold_shift_of_all_cells_V": {"mean": -0.721, "standard_error": 0.079, "cells": 128, "mean_from_the_stack_with_no_layer": -0.456}, "r2SCAN": {"vacuum_step_hafnia_less_silica_eV": 0.321, "slab_gap_eV": 3.711, "highest_filled_state_shares": {"O": 0.95, "Si": 0.0, "Hf": 0.05, "Sr": 0.0, "Ac": 0.0}, "lowest_empty_state_shares": {"O": 0.68, "Si": 0.23, "Hf": 0.02, "Sr": 0.02, "Ac": 0.05}, "threshold_shift_V": -1.821, "largest_force_left_eV_per_angstrom": 0.115, "dopants": {"Ac": {"effective_coordination_number": 6.01, "oxygen_bond_angstrom": 2.557, "share_of_its_oxygens_on_Si": 0.52, "share_of_its_oxygens_on_Hf": 0.69}, "Sr": {"effective_coordination_number": 4.78, "oxygen_bond_angstrom": 2.493, "share_of_its_oxygens_on_Si": 0.73, "share_of_its_oxygens_on_Hf": 0.45}}, "Si_O_Si_bridges": 40, "oxygens_on_one_Si": 16, "O_O_bonds": 0}, "structure_from_the_learned_potentials": {"cell_angstrom": [10.5, 10.5, 30.0], "elements": "O Si O O O O Si O O O Si O O O Si O O Si O Si O Si O O O Si O Si Si O Si Si O O O O Si O O O O O Si O O O O O Si Si Si Si O O O O O O O O Si O O Si Si Si O O Si O Si O O Hf O Hf Hf Hf Hf O Hf O Hf Hf O O Hf O Hf O Hf O Hf O O Hf O O O Hf O Hf O O O O O O O O O O Hf O O O O O O O O O O O Hf Hf Hf O Hf O O Hf O O O O Hf O Hf O Hf O O O O O Sr O O Ac Ac O O Sr O Ac Ac Ac O O Ac O O", "tags": "0101000010011010010001010111010000100011110111101101010110111110100100111122112212211212121122221111122122211221212221111222122111121211122221211111111111111111111", "positions_angstrom": [[2.121, 7.28, 5.354], [5.858, 7.15, 9.287], [10.264, 1.556, 8.089], [0.485, 6.652, 12.414], [2.691, 8.242, 7.844], [8.355, 8.876, 6.909], [4.831, 10.38, 6.238], [0.05, 10.174, 6.129], [8.756, 0.004, 10.459], [6.27, 8.581, 8.477], [0.687, 0.964, 6.866], [1.368, 7.54, 10.083], [1.482, 2.596, 10.05], [10.127, 7.461, 5.726], [1.708, 6.538, 11.373], [0.096, 8.623, 8.141], [5.405, 4.219, 6.504], [4.686, 2.754, 12.793], [1.073, 3.748, 7.694], [0.381, 2.865, 8.849], [3.674, 9.359, 5.66], [8.39, 3.444, 10.639], [3.021, 3.514, 5.831], [7.192, 6.936, 10.175], [0.8, 4.905, 5.37], [9.257, 4.147, 16.127], [9.449, 2.699, 16.885], [3.689, 0.166, 11.629], [0.868, 6.426, 5.938], [1.292, 3.27, 12.635], [1.425, 3.586, 6.119], [3.498, 0.993, 8.461], [4.831, 1.484, 5.764], [4.603, 10.494, 7.83], [7.35, 0.702, 12.673], [6.742, 6.724, 6.747], [9.913, 8.779, 6.679], [4.023, 2.496, 8.063], [3.39, 0.481, 10.032], [6.18, 3.278, 13.15], [3.722, 6.986, 17.428], [7.768, 4.776, 11.329], [6.857, 8.356, 6.991], [5.606, 6.371, 15.719], [9.848, 7.481, 14.845], [9.579, 3.647, 9.54], [5.79, 6.764, 12.308], [1.055, 6.288, 7.557], [4.21, 7.168, 15.836], [7.279, 6.309, 11.664], [1.317, 7.613, 8.447], [9.821, 7.459, 13.206], [0.813, 2.128, 5.716], [10.01, 9.063, 12.962], [2.126, 0.716, 7.608], [4.485, 9.24, 12.086], [2.303, 0.27, 12.425], [6.137, 9.443, 5.995], [7.258, 2.295, 10.269], [1.861, 5.075, 10.742], [4.498, 7.626, 11.733], [3.715, 3.434, 11.64], [4.593, 8.793, 15.722], [5.452, 5.758, 7.118], [7.972, 1.101, 11.22], [3.242, 7.932, 6.326], [4.287, 6.706, 6.511], [4.563, 7.575, 10.129], [4.372, 2.923, 6.52], [5.309, 5.519, 8.724], [2.095, 3.559, 11.306], [3.946, 2.566, 14.237], [4.984, 1.288, 17.093], [9.644, 3.107, 20.569], [2.566, 3.448, 22.624], [4.316, 4.862, 23.11], [4.191, 5.659, 19.115], [9.531, 9.135, 20.481], [4.316, 10.109, 23.124], [6.07, 5.974, 22.83], [6.332, 8.491, 20.49], [9.564, 3.444, 22.628], [0.816, 4.859, 23.11], [2.218, 8.383, 20.582], [9.144, 3.93, 14.512], [2.565, 0.722, 22.828], [9.597, 6.036, 20.082], [4.314, 8.735, 24.596], [8.142, 2.392, 13.809], [7.812, 3.486, 24.583], [4.023, 2.343, 18.488], [0.341, 7.514, 20.616], [9.566, 2.193, 24.212], [2.565, 8.696, 22.64], [4.312, 3.49, 24.581], [0.817, 10.107, 23.124], [1.831, 8.954, 18.574], [0.828, 9.992, 20.974], [2.822, 0.819, 18.917], [0.816, 3.444, 17.917], [9.672, 1.083, 14.278], [7.818, 4.86, 23.114], [0.815, 6.294, 24.641], [7.76, 9.957, 21.042], [4.316, 1.051, 24.641], [6.063, 3.449, 22.626], [6.063, 8.697, 22.641], [0.28, 4.792, 16.422], [7.077, 1.843, 15.38], [0.816, 1.049, 24.642], [0.818, 3.488, 24.581], [2.761, 4.047, 18.319], [2.566, 7.44, 24.22], [4.634, 4.763, 20.887], [7.821, 6.293, 24.644], [9.566, 0.716, 22.833], [6.068, 0.722, 22.83], [9.569, 10.137, 18.705], [7.999, 4.699, 20.941], [9.657, 6.916, 18.212], [0.362, 2.006, 19.346], [9.567, 5.972, 22.826], [9.564, 8.693, 22.639], [4.316, 6.295, 24.64], [6.219, 3.504, 20.463], [7.814, 10.107, 23.126], [6.066, 2.197, 24.211], [7.895, 2.312, 19.939], [0.965, 0.294, 18.209], [0.539, 9.819, 16.276], [5.176, 1.876, 19.992], [2.567, 2.198, 24.21], [4.29, 9.086, 20.591], [2.564, 5.974, 22.825], [5.773, 6.93, 19.239], [7.955, 4.97, 16.574], [9.59, 9.7, 14.928], [7.816, 1.048, 24.646], [9.567, 7.44, 24.22], [0.816, 8.735, 24.596], [6.068, 7.443, 24.221], [9.742, 4.326, 18.932], [7.811, 8.734, 24.597], [7.806, 9.544, 15.746], [0.426, 4.715, 21.02], [1.551, 1.854, 16.886], [5.731, 3.979, 15.726], [4.805, 1.194, 12.22], [8.161, 7.512, 20.355], [1.121, 7.175, 16.76], [1.56, 1.826, 14.378], [8.379, 6.95, 12.64], [6.574, 9.421, 18.67], [0.444, 10.044, 10.803], [2.871, 6.818, 15.054], [7.664, 1.082, 17.891], [5.752, 0.03, 14.527], [4.241, 9.516, 18.09], [5.499, 4.003, 18.48], [3.054, 7.023, 12.122], [7.49, 7.231, 17.27], [9.01, 2.435, 11.824], [2.731, 6.64, 19.91]]}, "structure_after_r2SCAN": {"cell_angstrom": [10.5, 10.5, 30.0], "elements": "O Si O O O O Si O O O Si O O O Si O O Si O Si O Si O O O Si O Si Si O Si Si O O O O Si O O O O O Si O O O O O Si Si Si Si O O O O O O O O Si O O Si Si Si O O Si O Si O O Hf O Hf Hf Hf Hf O Hf O Hf Hf O O Hf O Hf O Hf O Hf O O Hf O O O Hf O Hf O O O O O O O O O O Hf O O O O O O O O O O O Hf Hf Hf O Hf O O Hf O O O O Hf O Hf O Hf O O O O O Sr O O Ac Ac O O Sr O Ac Ac Ac O O Ac O O", "tags": "0101000010011010010001010111010000100011110111101101010110111110100100111122112212211212121122221111122122211221212221111222122111121211122221211111111111111111111", "positions_angstrom": [[2.121, 7.28, 5.354], [5.832, 7.162, 9.29], [10.264, 1.556, 8.089], [0.345, 6.446, 12.29], [2.691, 8.242, 7.844], [8.355, 8.876, 6.909], [4.831, 10.38, 6.238], [0.05, 10.174, 6.129], [8.585, -0.12, 10.192], [6.27, 8.581, 8.477], [0.687, 0.964, 6.866], [1.316, 7.514, 10.065], [1.473, 2.537, 10.004], [10.127, 7.461, 5.726], [1.608, 6.431, 11.299], [0.096, 8.623, 8.141], [5.405, 4.219, 6.504], [4.534, 2.664, 12.731], [1.073, 3.748, 7.694], [0.381, 2.865, 8.849], [3.674, 9.359, 5.66], [8.291, 3.348, 10.458], [3.021, 3.514, 5.831], [7.157, 6.922, 10.174], [0.8, 4.905, 5.37], [9.183, 3.92, 15.876], [9.408, 2.478, 16.648], [3.513, 0.072, 11.597], [0.868, 6.426, 5.938], [1.194, 3.331, 12.523], [1.425, 3.586, 6.119], [3.498, 0.993, 8.461], [4.831, 1.484, 5.764], [4.603, 10.494, 7.83], [7.162, 0.603, 12.383], [6.742, 6.724, 6.747], [9.913, 8.779, 6.679], [4.023, 2.496, 8.063], [3.338, 0.427, 9.989], [6.056, 3.137, 13.036], [3.507, 6.765, 17.147], [7.593, 4.638, 11.143], [6.857, 8.356, 6.991], [5.334, 6.036, 15.426], [9.711, 7.329, 14.719], [9.552, 3.651, 9.463], [5.647, 6.616, 12.199], [1.055, 6.288, 7.557], [4.006, 6.936, 15.559], [7.138, 6.145, 11.598], [1.317, 7.613, 8.447], [9.68, 7.244, 13.092], [0.813, 2.128, 5.716], [9.805, 8.825, 12.761], [2.126, 0.716, 7.608], [4.313, 9.14, 12.056], [2.104, 0.18, 12.332], [6.137, 9.443, 5.995], [7.183, 2.223, 9.98], [1.823, 5.021, 10.57], [4.375, 7.535, 11.674], [3.658, 3.389, 11.537], [4.572, 8.513, 15.488], [5.452, 5.758, 7.118], [7.814, 0.992, 10.951], [3.242, 7.932, 6.326], [4.287, 6.706, 6.511], [4.501, 7.578, 10.069], [4.372, 2.923, 6.52], [5.309, 5.519, 8.724], [2.052, 3.538, 11.23], [3.761, 2.503, 14.15], [4.79, 1.094, 16.888], [9.394, 2.977, 20.345], [2.342, 3.351, 22.366], [4.093, 4.765, 22.852], [3.968, 5.501, 18.874], [9.299, 8.979, 20.24], [4.092, 10.013, 22.865], [5.847, 5.877, 22.572], [6.122, 8.332, 20.237], [9.341, 3.348, 22.37], [0.592, 4.763, 22.852], [1.992, 8.225, 20.338], [9.229, 3.601, 14.263], [2.342, 0.625, 22.569], [9.349, 5.899, 19.838], [4.091, 8.639, 24.337], [7.988, 2.2, 13.595], [7.589, 3.39, 24.325], [3.765, 2.13, 18.267], [0.115, 7.364, 20.37], [9.343, 2.097, 23.954], [2.342, 8.599, 22.382], [4.089, 3.393, 24.323], [0.594, 10.011, 22.865], [1.62, 8.798, 18.35], [0.604, 9.857, 20.703], [2.668, 0.584, 18.813], [0.65, 3.323, 17.81], [9.514, 0.832, 13.923], [7.594, 4.763, 22.855], [0.592, 6.197, 24.383], [7.541, 9.832, 20.782], [4.093, 0.954, 24.382], [5.84, 3.353, 22.368], [5.84, 8.601, 22.382], [0.195, 4.577, 16.214], [7.007, 1.662, 15.198], [0.593, 0.953, 24.384], [0.595, 3.392, 24.323], [2.585, 3.913, 18.159], [2.343, 7.344, 23.961], [4.426, 4.681, 20.663], [7.598, 6.197, 24.386], [9.342, 0.62, 22.574], [5.845, 0.626, 22.572], [9.388, 9.989, 18.48], [7.768, 4.582, 20.698], [9.386, 6.748, 17.973], [0.16, 1.866, 19.19], [9.344, 5.875, 22.568], [9.341, 8.597, 22.381], [4.093, 6.198, 24.381], [5.983, 3.369, 20.21], [7.591, 10.011, 22.867], [5.843, 2.101, 23.953], [7.654, 2.183, 19.742], [0.796, 0.161, 18.072], [0.391, 9.792, 16.063], [4.925, 1.756, 19.793], [2.344, 2.102, 23.951], [4.074, 8.88, 20.337], [2.341, 5.878, 22.567], [5.536, 6.81, 18.939], [7.847, 4.739, 16.204], [9.458, 9.526, 14.743], [7.593, 0.952, 24.387], [9.344, 7.344, 23.961], [0.593, 8.639, 24.337], [5.844, 7.346, 23.963], [9.494, 4.162, 18.695], [7.588, 8.637, 24.339], [7.666, 9.364, 15.521], [0.203, 4.586, 20.76], [1.549, 1.76, 16.844], [5.568, 3.705, 15.648], [4.62, 1.096, 12.184], [7.926, 7.353, 20.167], [0.953, 7.009, 16.606], [1.215, 1.942, 14.362], [8.234, 6.661, 12.636], [6.386, 9.258, 18.424], [0.232, 9.974, 10.827], [2.63, 6.76, 14.784], [7.473, 0.881, 17.728], [5.561, -0.107, 14.391], [4.047, 9.268, 17.843], [5.284, 3.843, 18.253], [2.954, 6.895, 12.038], [7.238, 7.057, 16.908], [8.89, 2.283, 11.589], [2.482, 6.5, 19.597]]}, "run_times": ["melt and quench of 2 cells with the learned potential PET-MAD, 64 runs (163 atoms): 2,123 to 6,211 s each on 4 vCPUs (AMD EPYC, Intel Xeon).", "r²SCAN relaxation, 128 runs (163 atoms): 343 to 2,501 s each on 16 vCPUs (AMD EPYC, Intel Xeon).", "HSE06 single point, 4 runs (163 atoms): 776 to 2,224 s each on 16 vCPUs (AMD EPYC, Intel Xeon)."]}